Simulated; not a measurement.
{"formula": "YMg30CoO32", "space_group": "P4/mmm", "property": "Bader charges", "method": {"name": "r²SCAN+U (U = 2.3 eV on Co), with Bader's analysis of the density", "program": "our DFT code", "known_error": "In our tests on over 100 crystals, our DFT code's and VASP's mean charges of an element differed by 0.01 e in the median, and by about 0.3 e at most, in perchlorates, where our DFT code's match a calculation with all the electrons."}, "notes": ["Sites are numbered by element in the order of the structure's list, and are given only where an element's atoms differ by 0.05 e or more.", "A Bader charge is not an oxidation state: in a salt it's usually smaller, and in an alloy it also counts how the atoms share the space.", "Our own script averages the atoms' charges, and gives any maximum of the density on a bond between two like atoms of a non-metal or metalloid to those atoms.", "The remaining notes are on the crystal's structure and ground state.", "In our tests on oxides, the gap in r²SCAN with a U missed measured ones by 0.5 eV on average, and was about as often too wide as too narrow.", "r²SCAN+U can choose the wrong magnetic order, or give one to a crystal that really has none."], "caution": "The crystal's structure or ground state is in some doubt; see the notes after the results.", "structure": {"cell": {"a": 8.482, "c": 8.477}, "sites": [["Y", "1a", 0, 0, 0], ["Mg", "1b", 0, 0, 0.5], ["Mg", "1d", 0.5, 0.5, 0.5], ["Mg", "2e", 0, 0.5, 0.5], ["Mg", "2f", 0, 0.5, 0], ["Mg", "4j", 0.2597, 0.2597, 0], ["Mg", "4k", 0.2519, 0.2519, 0.5], ["Mg", "8s", 0.2575, 0, 0.2556], ["Mg", "8t", 0.2538, 0.5, 0.2484], ["Co", "1c", 0.5, 0.5, 0], ["O", "2g", 0, 0, 0.2597], ["O", "2h", 0.5, 0.5, 0.2626], ["O", "4i", 0, 0.5, 0.2533], ["O", "4l", 0.2583, 0, 0], ["O", "4m", 0.2505, 0, 0.5], ["O", "4n", 0.2385, 0.5, 0], ["O", "4o", 0.2483, 0.5, 0.5], ["O", "8r", 0.2495, 0.2495, 0.2495]], "relaxed_in": "r²SCAN+U (U = 2.3 eV on Co)", "starting_structure": "a calculated one from the Materials Project"}, "values": {"mean_charges_e": {"Y": 2.12, "Mg": 1.74, "Co": 0.68, "O": -1.72}, "charges_of_unlike_sites_e": {"O1": -1.67, "O2": -1.7, "O3": -1.74, "O4": -1.67, "O5": -1.74, "O6": -1.7, "O7": -1.74, "O8": -1.74}, "mean_basin_volumes_Å3": {"Y": 11.0, "Mg": 4.5, "Co": 11.0, "O": 14.2}}, "ground_state": {"method": "r²SCAN+U", "program": "our DFT code", "energy_above_hull_meV_per_atom": 50, "magnetic_order": "ferromagnetic", "kind_of_order_is_decided_in_this_method": false}, "notes_on_the_results": {"notes": ["The remaining notes are on the crystal's structure and ground state.", "The lowest calculated mixture of competing phases rests on the fitted energy of Co, with which that metal's compounds are usually off by 0.1 eV for each of its atoms, and seldom by over 0.3. Alloys and other metal-rich compounds of Co are left out in r²SCAN+U, and one of them might lower the mixture.", "The magnetic order is undecided, since the lowest states are too close to rank with confidence. The spins lie 8.5 Å or more apart and hardly couple, so they would be paramagnetic at all but the lowest temperatures."]}, "run_times": {"this_property": ["Our DFT code, r²SCAN+U single point with Bader charges (64 atoms, 128 k-points, spin-polarised): 2.9 min on 16 vCPUs (Intel Xeon)."]}}